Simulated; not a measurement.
{"series": "Capture at the (0/-1) level of defects on a site of Sb in zinc-blende GaSb", "what_changes": "the atom that is put in", "about": "These values are gathered from the members' own records, and the series may have further members that aren't given here. A pair of members is compared in the methods that have both. The methods disagree on it if two put it in opposite orders, each by more than any stated margin, and it's otherwise too close to tell if one is within that margin. Signs are counted likewise. A percentage is null where the mean size is within the margin. Agreement between methods doesn't show that they're right.", "quantities": [{"quantity": "the level above the valence band, in eV", "methods_and_checks": ["DFT, in supercells of 120 to 224 sites, with the screened hybrid HSE06, r²SCAN with 1/ε∞ of exact exchange (DD-r²SCAN), the middle-range hybrid HISS and plain r²SCAN. Each has its own band edges and its own curves, along the line between the two charges' minima. A small v is a vacancy. HSE06's levels passed their lab check, missing 55 measured ones, mostly in Si, Ge and GaN, by 0.13 eV on average (10% of the gap), while HISS's and r²SCAN's failed it. HSE06's differences within a host missed by 0.14 eV, nearly their own mean size, its only three in oxides were about 0.4 eV too shallow, and no gate oxide or silicon nitride was checked."], "members": [{"member": "v_Sb", "note": "0 is never the stable charge. Its own record has further notes. The search for starts, in HSE06 or r²SCAN, met a state well under its own lowest v_Sb(-1), at this charge or another, in which the host had rearranged further or another defect had formed. That state wasn't taken as a start.", "HSE06": 0.34, "DD-r²SCAN": 0.36, "HISS": 0.64, "r²SCAN": 0.17}, {"member": "Ga_Sb", "note": "Its own record has further notes.", "HSE06": 0.09}]}, {"quantity": "the mean of the two charges' relaxation energies, in eV", "methods_and_checks": ["DFT, in supercells of 120 to 224 sites, with the screened hybrid HSE06, r²SCAN with 1/ε∞ of exact exchange (DD-r²SCAN), the middle-range hybrid HISS and plain r²SCAN. Each has its own band edges and its own curves, along the line between the two charges' minima. A small v is a vacancy. These missed their lab check: 20 in HSE06, mostly in GaN, were too large by 0.17 eV on average (53% of their mean), as an offset and not a factor, though changes within a host were good to 28%."], "members": [{"member": "v_Sb", "note": "0 is never the stable charge. Its own record has further notes. HSE06's, DD-r²SCAN's, HISS's and r²SCAN's rest on an extended curve.", "HSE06": 0.4, "HISS": 0.54}, {"member": "Ga_Sb", "note": "Its own record has further notes.", "HSE06": 0.03}]}, {"quantity": "the classical barrier to capturing an electron, in eV, where the level is in the gap and the curves give one under 2.5", "methods_and_checks": ["DFT, in supercells of 120 to 224 sites, with the screened hybrid HSE06, r²SCAN with 1/ε∞ of exact exchange (DD-r²SCAN), the middle-range hybrid HISS and plain r²SCAN. Each has its own band edges and its own curves, along the line between the two charges' minima. A small v is a vacancy. These missed their lab check: half of 16 in HSE06 were 0.12 to 2.3 eV where the measured activation energy is under 0.09, so a high one doesn't show that the real capture is slow."], "members": [{"member": "v_Sb", "note": "0 is never the stable charge. Its own record has further notes.", "HSE06": 0.0, "DD-r²SCAN": 0.07, "HISS": 0.0}, {"member": "Ga_Sb", "note": "Its own record has further notes. HSE06's rests on an extended curve."}]}, {"quantity": "the classical barrier to capturing a hole, in eV, where the level is in the gap and the curves give one under 2.5", "methods_and_checks": ["DFT, in supercells of 120 to 224 sites, with the screened hybrid HSE06, r²SCAN with 1/ε∞ of exact exchange (DD-r²SCAN), the middle-range hybrid HISS and plain r²SCAN. Each has its own band edges and its own curves, along the line between the two charges' minima. A small v is a vacancy. These missed their lab check: half of 16 in HSE06 were 0.12 to 2.3 eV where the measured activation energy is under 0.09, so a high one doesn't show that the real capture is slow."], "members": [{"member": "v_Sb", "note": "0 is never the stable charge. Its own record has further notes. HSE06's, DD-r²SCAN's, HISS's and r²SCAN's rest on an extended curve.", "HSE06": 0.0, "DD-r²SCAN": 0.01, "HISS": 0.0, "r²SCAN": 0.05}, {"member": "Ga_Sb", "note": "Its own record has further notes. HSE06's rests on an extended curve.", "HSE06": 0.04}]}]}